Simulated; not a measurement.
{"formula": "Cs3Al2Sb3", "space_group": "P2_1/m", "property": "point defect", "of": {"defect": "Sb on Al's site"}, "method": {"name": "HSE06 supercell at one k-point, with the atoms held where r²SCAN+rVV10 left them after a search in PBEsol, and corrected for its size", "program": "VASP 6.6.1, with our DFT code for the band gap and the permittivities, and pydefect 0.10.1 for the correction"}, "notes": ["Charges from +2 to −2 were calculated, in a supercell of 48 atoms whose images lie 10.7 Å apart. There, at one mean-value k-point, away from Γ, VASP relaxed 20 defect structures with PBEsol, and then, with r²SCAN+rVV10, the best at each charge that the defect held. A relaxation stops, often at its first step in the second functional, once it is predicted to gain under 4 meV more in the first or 8 meV in the second, and that gain is counted. One that runs out of steps may have up to 50 meV left. The size correction (after Kumagai and Oba) uses a static permittivity of 9.7 to 15.3 by axis.", "Only the nearest neighbours are listed, so longer bonds may be left out.", "The remaining notes are on the crystal's structure and ground state.", "Without spin–orbit coupling, a narrow gap in r²SCAN+rVV10 of a compound of Sb, Te, Hg or Tl can be too wide as well as too narrow."], "caution": "Some of these results are doubtful; see the notes after them.", "values": {"host_band_gap_eV": 1.26, "stable_charges": [1, 0, -1, -2], "further_charges_may_be_stable": true, "transition_levels": [{"charges": "+1/0", "above_valence_band_eV": null, "below_conduction_band_eV": null}, {"charges": "0/-1", "above_valence_band_eV": 1.17, "below_conduction_band_eV": 0.08}, {"charges": "-1/-2", "above_valence_band_eV": 1.25, "below_conduction_band_eV": 0.0}]}, "structure": {"cell": {"a": 8.562, "b": 6.374, "c": 11.609, "beta": 109.52}, "sites": [["Cs", "2e", 0.0352, 0.25, 0.1455], ["Cs", "2e", 0.3499, 0.25, 0.9416], ["Cs", "2e", 0.9632, 0.25, 0.5973], ["Al", "4f", 0.4886, 0.4992, 0.3476], ["Sb", "2e", 0.3171, 0.25, 0.4629], ["Sb", "2e", 0.6812, 0.25, 0.2682], ["Sb", "2e", 0.718, 0.25, 0.8219]], "relaxed_in": "r²SCAN+rVV10", "starting_structure": "a guess, made by putting other elements into another crystal's structure, and relaxing or resizing it with learned potentials"}, "ground_state": {"method": "r²SCAN+rVV10", "program": "our DFT code", "energy_above_hull_meV_per_atom": 0, "magnetic_order": "none"}, "notes_on_the_results": {"notes": ["VASP then ran HSE06 on five of the defect's structures and on the perfect cell, with the atoms held. Those are the states that were stable in r²SCAN or might become so, and the hybrid hasn't tested any other charge. The valence-band top is the perfect cell's highest level, moved by r²SCAN's step from its k-point to the true top, and the gap of 1.3 eV is HSE06's by our DFT code. These values leave out spin–orbit coupling, which narrows the ground state's gap by 0.02 eV.", "A carrier that is widely spread in r²SCAN isn't shown to be localised in the hybrid. In so small a cell its exchange with itself and the size correction then make its level too deep, so that isn't settled.", "A charge of +2 isn't counted, since its last carriers may belong to the host, and stay near the defect only in so small a cell. But it may be a real state of the defect.", "As the Fermi level rises through the gap, the defect's charge seems to go from +2 to +1, then 0, then −1, then −2. (+2/+1) isn't settled, and came out 0.17 eV above the valence-band top and 1.09 eV below the conduction-band bottom. (+1/0) isn't settled, and came out 0.38 eV above the valence-band top and 0.88 eV below the conduction-band bottom. (0/−1) lies 1.17 eV above the valence-band top and 0.08 eV below the conduction-band bottom. (−1/−2) lies 1.25 eV above the valence-band top and 0.00 eV below the conduction-band bottom.", "Counting from the valence-band top, the study from r²SCAN+rVV10's energies, in the same gap, has (+1/0) at 0.16 eV; (0/−1) at 1.14 eV; (−1/−2) at 1.26 eV.", "At a charge of +2, it has 4 Sb at 2.77 to 2.91 Å and 2 Al at 3.37 Å, where Al had 4 Sb at 2.67 to 2.79 Å and 2 Al at 3.19 Å. At a charge of +1, with one unpaired electron and 73% of the atoms' spin on seven Sb, it has 4 Sb at 2.82 to 2.96 Å and 2 Al at 3.35 Å, where Al had 4 Sb at 2.67 to 2.79 Å and 2 Al at 3.19 Å. At a charge of 0, it has 4 Sb at 2.87 to 3.02 Å and 2 Al at 3.31 to 3.34 Å, where Al had 4 Sb at 2.67 to 2.79 Å and 2 Al at 3.19 Å. At a charge of −1, with one unpaired electron and 43% of the atoms' spin on one Sb, it has 4 Sb at 2.85 to 3.23 Å and 2 Al at 3.31 Å, where Al had 4 Sb at 2.67 to 2.79 Å and 2 Al at 3.19 Å, and lies 0.5 Å off the site. At a charge of −2, it has 3 Sb at 2.87 to 3.08 Å and 1 Al at 3.04 Å, where Al had 4 Sb at 2.67 to 2.79 Å and 2 Al at 3.19 Å (of which 1 Al is now 3.63 Å away and 1 Sb is now 3.74 Å away), and lies 1.0 Å off the site.", "That near the valence-band top, and at so high a charge, (+2/+1) may not lie in the gap at all, given the error of the correction for the cell's size. That near the conduction-band bottom, and at so high a charge, (−1/−2) may not lie in the gap at all, given the error of the correction for the cell's size. Not every starting structure settled in the search for a distortion that traps an electron at a charge of +2, so a lower state at a charge of +1 may have been missed.", "The charge −1 is stable by only 0.04 eV, which is within this method's error, so it may not be stable at all."], "on_the_method": {"known_error": "This sort of defect wasn't checked systematically, but donors' levels deeper than 0.1 eV were 0.3 eV from measured ones on average, and anion vacancies' 0.5 eV."}}, "run_times": {"this_property": ["Our DFT code, r²SCAN single point (16 atoms, 18 k-points): 5 s on 4 vCPUs (AMD EPYC).", "Our DFT code, r²SCAN single point (16 atoms, 72 k-points): 6 s on 16 vCPUs (AMD EPYC).", "Our DFT code, r²SCAN single point with band energies, 2 runs (16 atoms, 18 k-points): 6 s (bands at 27 k-points) and 8 s (bands at 56 k-points) on 16 vCPUs (AMD EPYC).", "Our DFT code, r²SCAN single point with band energies (16 atoms, 36 k-points, bands at 4 k-points): 10 s on 4 vCPUs (AMD EPYC).", "Our DFT code, HSE06 single point with band energies (16 atoms, 24 k-points, bands at 4 k-points): 1.8 min on 32 vCPUs (AMD EPYC).", "Our DFT code, r²SCAN DFPT Γ-point phonons, permittivity and Born charges with their ground state (16 atoms, 36 k-points, further k-points of its own for the field's response): 71 s on 16 vCPUs (AMD EPYC).", "pydefect, finite-size charge corrections, 22 runs: 1 to 3 s each on 4 vCPUs (AMD EPYC), summing to 44 s.", "Its runs, timed or not, include those on the perfect crystal, and the semilocal search for the defect's structures."]}}